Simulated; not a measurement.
{"formula": "ZnSb2", "space_group": "P2_1/c", "property": "spin–orbit splittings at the band edges", "method": {"name": "r²SCAN with spin–orbit coupling", "program": "dft", "known_error": "In our tests on 11 semiconductors with no atom heavier than tellurium, r²SCAN's split-off energies were typically 5% under the measured ones (in Carrier and Wei, arXiv:cond-mat/0403409), while its gaps are usually too narrow, and its spin splittings have had only one test against measurement (Sakano et al., arXiv:1205.3005)."}, "notes": ["The bands, and so the gap, were made self-consistent with spin–orbit coupling, with no atom moved.", "The crystal has an inversion, which with time reversal keeps every level twofold, so no band's spins are split.", "The remaining notes are on the crystal's structure and ground state.", "Without spin–orbit coupling, a narrow gap in r²SCAN+rVV10 of a compound of Sb, Te, Hg or Tl can be too wide as well as too narrow."], "structure": {"cell": {"a": 10.102, "b": 8.443, "c": 8.788, "beta": 102.55}, "sites": [["Zn", "4e", 0.0888, 0.2488, 0.397], ["Zn", "4e", 0.3857, 0.5993, 0.7217], ["Sb", "4e", 0.0509, 0.7461, 0.3879], ["Sb", "4e", 0.241, 0.5065, 0.9247], ["Sb", "4e", 0.2441, 0.5024, 0.4458], ["Sb", "4e", 0.398, 0.5849, 0.2235]], "relaxed_in": "r²SCAN+rVV10", "starting_structure": "a guess, made by putting other elements into another crystal's structure, and relaxing or resizing it with learned potentials"}, "values": {"r²SCAN_gap_without_the_coupling_eV": 0.57, "r²SCAN_gap_with_the_coupling_eV": 0.51, "valence_top_at": "Γ", "conduction_bottom_at": "Γ", "valence_spin_splitting_meV": 0, "valence_spin_splitting_coefficient_α_eV_Å": 0, "conduction_spin_splitting_meV": 0, "conduction_spin_splitting_coefficient_α_eV_Å": 0}, "ground_state": {"method": "r²SCAN+rVV10", "program": "dft", "energy_above_hull_meV_per_atom": 0, "magnetic_order": "none"}, "notes_on_the_results": {"notes": ["Without the coupling, neither edge is a threefold level that lies clear of the other bands, so no split-off energy is given."]}, "run_times": {"this_property": ["r²SCAN single point (24 atoms, 18 k-points): 25 s on 4 vCPUs (AMD EPYC).", "r²SCAN single point (24 atoms, 60 k-points): 13 s on 16 vCPUs (AMD EPYC).", "r²SCAN single point with band energies, 3 runs (24 atoms, 36 k-points): from 15 s (bands at 8 k-points) to 45 s (bands at 76 k-points) on 16 vCPUs (AMD EPYC), summing to 91 s.", "r²SCAN+SOC single point with band energies (24 atoms, 24 k-points, with a search for the band edges over many further k-points): 51 s on 16 vCPUs (AMD EPYC).", "Together these used 43 vCPU-minutes."]}}